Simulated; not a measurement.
{"formula": "MnRu", "space_group": "Pm-3m", "property": "plasma frequency and Fermi velocity", "method": {"name": "r²SCAN", "program": "The DFT code and BoltzTraP2 26.3.1", "known_error": "In our tests on 28 metals, its plasma frequencies missed the measured ones by 13% in the median and were mostly too high, most of all in the magnets Fe and FeSn, at 1.7 and 2.6 times the measured."}, "notes": ["BoltzTraP2 interpolated the bands from 624 irreducible k-points. The sums over the Fermi surface are at 300 K, without spin–orbit coupling. The plasma frequency is Drude's, unscreened. All electrons are taken to have one mean free path λ, which isn't calculated. Correlations that make electrons heavier are left out.", "These are the figures of the magnetic order that is given, and can change much with that order.", "The remaining notes are on the crystal's structure and ground state.", "r²SCAN can give a metal moments that are too large, or that the real one lacks, and can choose the wrong order.", "r²SCAN's large moments on Mn made several metals' volumes over 5% too large in our tests."], "caution": "The crystal's structure or ground state is in some doubt; see the notes after the results.", "values": {"plasma_frequency_eV": 6.3, "rms_fermi_velocity_1e5_m_per_s": 6.49, "resistivity_times_mean_free_path_1e-16_ohm_m2": 8.36, "spin_polarisation_of_current_percent": 57}, "structure": {"cell": {"a": 2.994}, "sites": [["Mn", "1a", 0, 0, 0], ["Ru", "1b", 0.5, 0.5, 0.5]], "relaxed_in": "r²SCAN", "starting_structure": "a calculated one from the Alexandria database"}, "ground_state": {"method": "r²SCAN", "program": "dft", "energy_above_hull_meV_per_atom": 0, "magnetic_order": "ferromagnetic"}, "notes_on_the_results": {"notes": ["The mean plasma frequency is 5.58 eV for the majority spin and 2.92 eV for the minority spin, which add in squares. In these sums the two spins have 0.39 and 0.09 states per eV and atom, with root-mean-square velocities of 6.40 and 6.88 × 10⁵ m/s. With one relaxation time, the current's spin polarisation is 57%, in favour of the majority spin.", "The remaining notes are on the crystal's structure and ground state.", "The crystal's relaxation moved far from the starting structure.", "The crystal's relaxation began in space group Pmma with 4 atoms in the primitive cell, and ended within 0.03 Å of the higher symmetry of space group Pm-3m."]}, "run_times": {"this_property": ["r²SCAN single point with band energies, 3 runs (2 atoms, 7,680 k-points, spin-polarised): from 21 s (bands at 250 k-points) to 23 s (bands at 320 k-points) on 4 vCPUs (Intel Xeon), summing to 67 s.", "BoltzTraP2, band interpolation and Boltzmann transport, 2 runs (2 atoms, 8 bands): 16 s (250 irreducible k-points) and 16 s (624 irreducible k-points) on 4 vCPUs (Intel Xeon).", "Together these used 6.6 vCPU-minutes."]}}